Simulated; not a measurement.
{"material": "amorphous As₃₁Se₆₉", "nominal_atomic_percent": {"As": 31.0, "Se": 69.0}, "how_its_cells_were_made": "A learned potential (a NEP) cooled 6 melts of about 100 atoms (starting temperature 1200 K) at 0.7 K/ps, under 0.3 GPa, and another, PET-MAD, annealed them. VASP, in r²SCAN+rVV10 without spin, then relaxed each glass's atoms and volume at 0 K. The melts were cooled under a load, which was chosen to bring six trial glasses near their measured densities. So fast a quench leaves more disorder than a real glass has, and the composition may really crystallise or unmix.", "cell": "Number 2 of 6. One cell's values scatter about the glass's.", "atoms_in_the_cell": {"As": 32, "Se": 71}, "structure": {"method": "A learned potential's quench, last relaxed in r²SCAN+rVV10 by our DFT code.", "cubic_cell_side_angstrom": 14.437, "positions_angstrom": {"As": [[10.52, 11.26, 6.18], [7.27, 10.19, 6.31], [12.68, 2.48, 9.15], [1.81, 13.61, 9.61], [2.33, 9.04, 10.95], [13.24, 7.16, 1.12], [13.7, 5.04, 6.81], [14.35, 0.14, 12.58], [2.95, 2.89, 13.47], [9.6, 0.37, 3.42], [9.55, 3.3, 5.5], [4.25, 11.74, 13.82], [1.02, 11.77, 4.47], [12.39, 10.5, 11.97], [14.05, 8.58, 3.97], [8.77, 13.69, 11.52], [7.43, 10.66, 13.02], [13.82, 5.67, 10.23], [1.06, 11.55, 13.31], [6.42, 8.95, 3.59], [8.54, 1.7, 8.44], [0.94, 3.51, 1.99], [9.69, 7.93, 12.16], [11.12, 13.59, 6.81], [10.04, 5.86, 2.96], [11.34, 2.93, 12.23], [8.65, 8.89, 1.39], [3.93, 10.81, 8.17], [4.71, 1.04, 10.79], [6.66, 14.33, 0.35], [3.22, 0.7, 6.46], [9.85, 8.48, 7.31]], "Se": [[3.58, 3.75, 4.42], [13.33, 0.14, 9.29], [3.94, 8.59, 9.21], [7.61, 1.3, 12.01], [8.99, 13.38, 0.23], [11.77, 8.39, 11.03], [0.45, 9.26, 9.41], [5.69, 12.32, 1.26], [4.2, 5.06, 7.82], [7.4, 3.11, 2.24], [5.24, 9.66, 13.16], [3.67, 0.62, 12.95], [14.04, 13.14, 0.02], [9.98, 2.86, 14.2], [2.88, 2.26, 1.34], [12.32, 14.05, 11.34], [14.41, 3.31, 10.63], [3.67, 12.11, 10.19], [9.06, 14.38, 5.76], [7.3, 3.73, 4.45], [14.18, 5.81, 13.74], [11.4, 5.2, 12.11], [3.57, 5.74, 5.64], [10.83, 2.45, 3.71], [13.8, 2.59, 7.03], [12.29, 8.24, 7.31], [8.62, 13.85, 9.05], [5.44, 14.39, 7.09], [12.04, 5.33, 8.56], [14.15, 9.57, 13.33], [8.3, 9.61, 11.08], [12.14, 5.18, 1.95], [7.62, 6.95, 0.41], [10.47, 8.96, 14.2], [6.53, 5.12, 7.86], [14.16, 10.66, 2.75], [0.95, 5.89, 8.3], [2.05, 6.44, 13.69], [4.46, 8.28, 2.32], [12.77, 10.4, 6.35], [8.8, 2.78, 10.66], [2.38, 6.61, 11.38], [2.7, 1.44, 9.51], [6.13, 2.08, 8.01], [10.13, 8.23, 3.23], [13.84, 2.3, 13.7], [1.74, 13.68, 3.15], [1.75, 13.31, 7.22], [3.74, 14.03, 4.35], [11.4, 13.17, 3.21], [6.65, 12.56, 11.75], [0.83, 7.18, 2.41], [6.03, 8.16, 5.85], [5.07, 3.49, 11.02], [5.84, 6.41, 1.89], [6.28, 0.98, 2.45], [2.95, 10.28, 4.49], [2.46, 10.74, 0.64], [9.89, 10.65, 8.44], [6.99, 7.14, 9.17], [13.81, 11.21, 10.14], [5.17, 3.82, 13.32], [6.32, 11.27, 4.33], [9.3, 6.83, 9.04], [10.54, 0.73, 0.57], [13.65, 1.81, 1.58], [1.34, 2.97, 4.34], [10.49, 5.52, 5.32], [1.45, 8.83, 5.56], [12.71, 13.88, 5.02], [6.31, 11.15, 8.27]]}}, "density": {"method": "The volume that VASP's r²SCAN+rVV10 gave after the learned potential's quench.", "known_error": "It was about 4% under the measured density in 32 chalcogenide glasses and films.", "g_per_cm3": 4.42}, "thermal_conductivity": {"method": "Calculated by the harmonic theory of Allen and Feldman, in r²SCAN+rVV10 without spin, by our plane-wave PAW DFT code. That relaxed the cell's atoms again at its volume, to 0.003 eV/Å, and found its force constants by perturbation theory, at 300 eV and Γ. They were interpolated to 4×4×4 wavevectors, with the long-ranged forces of the Born charges. A mode's diffusivity sums its couplings to the others by the heat flux, and we gave that sum's delta function a Gaussian's standard deviation of 0.36 meV, which is four spacings of the lower half of the modes. The modes have Bose–Einstein statistics, and the structure is frozen at every temperature. Anharmonicity, the long free paths of sound waves, any electrons' heat and a film's interfaces are left out.", "known_error": "It usually reads low, and it failed its check on changes. For about 35 chalcogenide glasses and films at room temperature, it gave a median of about 0.75 of the measured value, and 0.6 to 1.15 for eight in ten. Most bulk selenides read about 0.7, as did Ge₂Sb₂Te₅, the best-measured film, while one laboratory's films and two Te-rich glasses mostly read high. It followed the changes among bulk Ge–Ga–Se glasses, but among like tellurides it did worse than assuming none. Other temperatures are unchecked, and many such glasses soften or crystallise below 600 K.", "at_300_k_w_per_m_k": 0.155, "along_x_y_and_z_at_300_k_w_per_m_k": [0.157, 0.135, 0.172], "by_temperature_w_per_m_k": {"100 K": 0.138, "150 K": 0.147, "200 K": 0.151, "250 K": 0.153, "300 K": 0.155, "400 K": 0.156, "500 K": 0.156, "600 K": 0.157}}, "dielectric_response": {"method": "Perturbation theory in r²SCAN+rVV10 by our DFT code, on one shifted k-point, with the ions' part from the harmonic modes at Γ. One soft mode can dominate that part in a cell.", "known_error": "These weren't checked against measurements, and defect levels in a quenched cell's gap can inflate them. In 99 chalcogenide cells the electronic constant was a median 6% above that of a method in VASP, and the static one 9%.", "electronic_dielectric_constant": 8.29, "static_dielectric_constant": 11.7, "mean_born_charges_e": {"As": 1.84, "Se": -0.83}}, "run_times": ["r²SCAN+rVV10 relaxation, perturbation theory with a field and Allen–Feldman sums in our DFT code (103 atoms): 1,263 s on 16 vCPUs (AMD EPYC)."]}